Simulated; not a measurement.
{"formula": "Nb7Ga3", "space_group": "C2/m", "property": "orbital make-up of the electronic states", "method": {"name": "r²SCAN, with Löwdin's projections of the states", "program": "our DFT code", "known_error": "In our tests on 61 crystals, our DFT code and VASP agreed within 0.05 eV on a centre and 1 point on a share nine times in ten, but another choice of orbitals often changes a share by 10 to 60% of itself, and typically moves a centre by 0.1 eV, or by 0.3 for an early metal's d and 0.7 for a metal's p."}, "notes": ["Our DFT code projects the states on free atoms' orbitals, made orthogonal by Löwdin's method, and our own script averages over energy, so counts and shares are approximate.", "A shell's centre is the mean energy of the middle 80% of its filled states, over all its element's atoms, and its marks are the means around their 10% and 90% points. Its count includes its share of the bonds, so a formally empty shell has one too.", "Energies are from the Fermi level, and states are counted down to −17 eV. A shell may have gaps between its marks, so its centre is a mean and needn't be a level. Weight in a distant band can pull a mark far out, and the centre too.", "Densities of states are of both spins, and are converged to about 5%, except beside narrow peaks and in dips. Those at the Fermi level are averaged over about 0.1 eV, so beside a steep edge they take in its tail.", "The rest of the states lies in shells that aren't named, such as most elements' outer s, or in no orbital, as between the atoms. Most metals' empty p shells aren't projected on, so their neighbours' counts and shares take in part of that weight."], "structure": {"cell": {"a": 14.436, "b": 4.513, "c": 5.558, "beta": 109.77}, "sites": [["Nb", "2a", 0, 0, 0], ["Nb", "4i", 0.1982, 0, 0.7423], ["Nb", "4i", 0.3952, 0, 0.6182], ["Nb", "4i", 0.3982, 0, 0.1173], ["Ga", "2c", 0, 0, 0.5], ["Ga", "4i", 0.1982, 0, 0.2309]], "relaxed_in": "r²SCAN", "starting_structure": "a calculated one from the Alexandria database"}, "values": {"filled_shells": {"Nb 4d": {"electrons_per_atom": 4.2, "centre_eV": -2.1, "lower_mark_eV": -4.7, "upper_mark_eV": -0.6}, "Ga 4s": {"electrons_per_atom": 1.0, "centre_eV": -7.24, "lower_mark_eV": -8.3, "upper_mark_eV": -4.5}, "Ga 4p": {"electrons_per_atom": 2.3, "centre_eV": -2.83, "lower_mark_eV": -4.8, "upper_mark_eV": -0.9}}, "states_at_the_fermi_level_per_eV_per_atom": 0.61, "mean_states_per_eV_per_atom_in_ranges_from_the_fermi_level": {"−1.5 to 0 eV": 0.84, "−0.3 to 0 eV": 0.56, "0 to 0.3 eV": 0.61, "0 to 1.5 eV": 0.72}, "shares_at_the_fermi_level_percent": {"Nb 4d": 85, "Ga 4p": 9, "Ga 4s": 1, "the rest": 5}, "states_at_the_fermi_level_per_eV_per_atom_of_its_element": {"Nb 4d": 0.74, "Ga 4s": 0.019, "Ga 4p": 0.17}}, "ground_state": {"method": "r²SCAN", "program": "our DFT code", "energy_above_hull_meV_per_atom": 75, "magnetic_order": "none"}, "notes_on_the_results": {"notes": ["Within 1.5 eV of the Fermi level the density of states, per eV and atom and averaged over about 0.1 eV, is highest (1.41) at the lower end of that range. Within 1.5 eV of the Fermi level it is lowest (0.47) at −0.30 eV."]}, "run_times": {"this_property": ["Our DFT code, r²SCAN single point with density of states (10 atoms, 448 k-points, 2,925-point k-mesh for the density of states): 60 s on 16 vCPUs (AMD EPYC)."]}}